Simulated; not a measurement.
{"formula": "Rb4KCuSb2", "space_group": "R-3m", "property": "band gap", "method": {"name": "HSE06, without phonons or spin–orbit coupling, but for the values that name the coupling", "program": "dft", "known_error": "In our tests on 80 compounds of Cu or Ag, HSE06 missed the measured gap by 0.35 eV on average, and was usually too narrow."}, "notes": ["The change that spin–orbit coupling makes to the gap is from HSE06 made self-consistent with it.", "Coordinates of k are in the reciprocal axes of the conventional cell."], "structure": {"cell": {"a": 6.116, "c": 28.431}, "sites": [["Rb", "6c", 0, 0, 0.1394], ["Rb", "6c", 0, 0, 0.284], ["K", "3a", 0, 0, 0], ["Cu", "3b", 0, 0, 0.5], ["Sb", "6c", 0, 0, 0.4129]], "relaxed_in": "r²SCAN+rVV10", "starting_structure": "a calculated one from the Open Quantum Materials Database"}, "values": {"band_gap_eV": 1.34, "gap_type": "indirect", "valence_top_at": "zone-boundary point k = (0.5, 0, 0.5)", "conduction_bottom_at": "Γ", "least_direct_gap_eV": 1.48, "least_direct_gap_at": "Γ", "band_gap_with_spin_orbit_eV": 1.28, "least_direct_gap_with_spin_orbit_eV": 1.32}, "ground_state": {"method": "r²SCAN+rVV10", "program": "dft", "energy_above_hull_meV_per_atom": 25, "band_gap_eV": 1.13, "band_gap_with_spin_orbit_eV": 1.11, "magnetic_order": "none"}, "run_times": {"this_property": ["HSE06 single point with band energies, 2 runs (8 atoms): 14 s (16 k-points, bands at 2 k-points) and 21 s (49 k-points, bands at 4 k-points) on 16 vCPUs (Intel Xeon).", "HSE06+SOC single point with band energies (8 atoms, 16 k-points, bands at 2 k-points): 76 s on 16 vCPUs (Intel Xeon).", "Together these used 30 vCPU-minutes."]}}